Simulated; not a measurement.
{"formula": "ZnIn2SnAs4", "space_group": "I-42m", "property": "vacancy", "of": {"defect": "As vacancy", "charge": 0}, "method": {"name": "r²SCAN+rVV10 supercell, relaxed in a fixed cell", "program": "dft", "known_error": "In 25 pure metals the vacancy's energy was 0.3 eV from the measured one on average and up to 1.1 eV off, and five vacancies other than O's in compounds with a gap were 0.2 to 1.1 eV too low; no alloy or metallic compound was checked, and of magnetic compounds only two oxides, whose O vacancies were 0.3 and 0.9 eV too high."}, "notes": ["It is in a supercell of 64 atoms that repeats every 11.9 Å.", "In the compound the chemical potential of As is at most its element's, and wherever it is lower, the vacancy costs less by as much.", "Only the neutral defect was calculated, though in a crystal with a gap a charged one may cost less.", "The values leave out spin–orbit coupling.", "The remaining notes are on the crystal's structure and ground state.", "The ground state's two gaps alone don't show whether spin–orbit coupling has inverted the bands.", "With spin–orbit coupling a gap in r²SCAN+rVV10 is usually too narrow, unless the bands are inverted, so it needn't be nearer the real one than the gap without."], "caution": "Some of these results are doubtful; see the notes after them.", "values": {"formation_energy_with_its_atom_put_in_its_element_eV": 2.33, "the_same_with_no_atom_moved_eV": 2.71, "element_as": "grey As (space group R-3m)", "change_of_net_moment_muB": null}, "structure": {"cell": {"a": 5.955, "c": 11.964}, "sites": [["Zn", "2a", 0, 0, 0], ["In", "4d", 0, 0.5, 0.25], ["Sn", "2b", 0, 0, 0.5], ["As", "8i", 0.2389, 0.2389, 0.1193]], "relaxed_in": "r²SCAN+rVV10", "starting_structure": "a calculated one from the Materials Project"}, "ground_state": {"method": "r²SCAN+rVV10", "program": "dft", "energy_above_hull_meV_per_atom": 6, "magnetic_order": "none"}, "notes_on_the_results": {"notes": ["In the unrelaxed cell, electrons or holes crowd the bands, for which our own rough estimate has taken 0.33 eV off. Without such corrections, relaxing gains 0.70 eV.", "Relaxing moves the nearest atoms: 1 Zn by 0.47 Å outwards; 1 Sn by 0.26 Å inwards; 2 In by 0.46 Å inwards. The only distance that shortens by 0.4 Å or more, to under 3.6 Å, is In–In, from 4.21 to 3.17 Å.", "It has a moment of 0.77 μB. This cell's electrons don't divide between the spins in whole numbers, as a lone defect's would, so its moment is unsure. The crystal's gap in r²SCAN+rVV10 is 0.21 eV, and the vacancy leaves 1.0 electrons in it, about 0.1 eV above the valence band (from −0.1 to 0.5 eV in this cell).", "A learned potential (PET-OMat) gave DFT its first guess, and found no other low minimum by pushing the atoms around this vacancy. From the undistorted crystal, DFT reached the same energy.", "The remaining notes are on the crystal's structure and ground state.", "In r²SCAN+rVV10, a gap as narrow as this crystal's is often half the real one, or less."]}, "run_times": {"this_property": ["The learned potential PET-OMat, relaxations of a supercell with a vacancy (63 atoms, 1 defect position): 40 s on 16 vCPUs (AMD EPYC).", "r²SCAN+rVV10 relaxation in a fixed cell, 5 runs (9 k-points): from 29 s (64 atoms, 5 steps) to 2.0 min (63 atoms, spin-polarised, 4 steps) on 16 vCPUs, summing to 6.5 min.", "r²SCAN+rVV10 single point, 6 runs (63 atoms, spin-polarised): from 42 s (9 k-points) to 3.0 min (32 k-points) on 16 vCPUs, summing to 11 min.", "r²SCAN+rVV10 single point (8 atoms, 72 k-points): 8 s on 4 vCPUs (Intel Xeon 6975P-C).", "Together these used 4.8 vCPU-hours.", "Its runs, timed or not, include those on the perfect crystal, but not any shared ones behind its element's energy."]}}